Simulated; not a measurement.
{"formula": "AgAuGa2Te4", "space_group": "I-4", "property": "lattice thermal conductivity", "of": {"temperature_K": 300}, "method": {"name": "the phonons' Boltzmann equation with three-phonon, four-phonon and isotope scattering, and wave-like tunnelling between branches, on forces from r²SCAN+rVV10", "program": "The DFT code, phono3py 4.13 and FourPhonon 1.3, with our own scripts for the force constants", "known_error": "In our test of r²SCAN near 300 K on 7 crystals with such strongly damped phonons, it was typically a factor of 1.4 from the measured value, and mostly too low."}, "notes": ["Ag and Au are ordered here on sites with like surroundings, over which a real sample may mix them at random. The conductivity is the ordered model's. Scattering by disorder is left out, so the disordered alloy's may be several times lower, above all where it mixes unlike masses.", "The conductivity is a mean over directions, for the perfect lattice as it is at 0 K, whether or not that survives to this temperature.", "The force constants were fitted to the forces in 178 randomly displaced supercells, without the long-range forces of Born charges, for which the crystal's gap in r²SCAN+rVV10 is too narrow.", "The strongest bonds set the cubic forces' share, which says little of a loosely held atom.", "The carriers' medians are weighted by the heat that each mode carries, and that of the free path needn't be the product of the other two. These medians follow whichever modes still carry the heat, so more scattering can raise them.", "Branches are counted from the lowest at each wavevector.", "The phonons' mesh has 1,210 wavevectors, and a listed mode's share of the heat is that of all its equivalent wavevectors together. The modes nearest Γ also stand for the longer waves that the mesh misses, so their shares, and those of the lowest frequencies, depend on the mesh. The four-phonon rates are sampled at random, so the lifetime and share of a mode that is scattered mostly that way can be far off.", "Tunnelling between branches is in the conductivity, and is left out of the shares of the heat and of the medians.", "Wavevectors q are in the reciprocal axes of the conventional cell.", "The values leave out spin–orbit coupling.", "The remaining notes are on the crystal's structure and ground state.", "The ground state's two gaps alone don't show whether spin–orbit coupling has inverted the bands.", "r²SCAN+rVV10 puts Cu's and Ag's filled d levels too high, so such a compound's gap is typically 0.6 to 1.1 eV too narrow, and can close.", "With spin–orbit coupling a gap in r²SCAN+rVV10 is usually too narrow, unless the bands are inverted, so it needn't be nearer the real one than the gap without."], "caution": "Some of these results are doubtful; see the notes after them.", "structure": {"cell": {"a": 6.271, "c": 12.132}, "sites": [["Ag", "2a", 0, 0, 0], ["Au", "2c", 0, 0.5, 0.25], ["Ga", "2b", 0, 0, 0.5], ["Ga", "2d", 0, 0.5, 0.75], ["Te", "8g", 0.2358, 0.2479, 0.6259]], "relaxed_in": "r²SCAN+rVV10", "starting_structure": "a calculated one from the Open Quantum Materials Database"}, "values": {"conductivity_W_per_m_K": 0.56, "conductivity_by_axis_W_per_m_K": {"a": 0.6, "b": 0.6, "c": 0.46}, "isotopically_pure_conductivity_W_per_m_K": 0.56, "conductivity_in_100_nm_grains_W_per_m_K": 0.46, "conductivity_by_axis_within_one_100_nm_grain_W_per_m_K": {"a": 0.48, "b": 0.48, "c": 0.4}, "frequency_below_which_heat_is_carried_in_100_nm_grains_cm-1": {"50%": 38, "90%": 83}, "percent_of_heat_by_the_lowest_three_branches_in_100_nm_grains": 32, "lattice_thermal_diffusivity_mm2_per_s": 0.41, "isochoric_heat_capacity_MJ_per_m3_K": 1.34, "heat_carriers": {"median_free_path_nm": 6.8, "median_speed_km_per_s": 1.3, "median_lifetime_ps": 5.4, "percent_of_heat_capacity_that_carries_half_the_heat": 1.0}, "frequency_below_which_heat_is_carried_cm-1": {"50%": 32, "90%": 78}, "percent_of_heat_by_frequency_cm-1": {"0 to 10": 22, "10 to 20": 17, "20 to 30": 8, "30 to 40": 16, "40 to 50": 8, "50 to 60": 5, "60 to 70": 8, "70 to 80": 7, "80 to 90": 3, "90 to 100": 1, "over 100": 5}, "percent_of_heat_by_branch": {"1": 20, "2": 20, "3": 4, "4": 10, "5": 13, "6": 4, "7 to 24": 29}, "modes_that_carry_the_most_heat": [{"branch": 2, "at": "q = (1/11, 0, 0)", "equivalent_wavevectors": 4, "frequency_cm-1": 10, "speed_km_per_s": 1.9, "lifetime_ps": 130, "percent_of_heat": 10.3}, {"branch": 1, "at": "q = (1/11, 0, 1/5)", "equivalent_wavevectors": 8, "frequency_cm-1": 9, "speed_km_per_s": 1.2, "lifetime_ps": 70, "percent_of_heat": 4.2}, {"branch": 1, "at": "q = (1/11, 0, 0)", "equivalent_wavevectors": 4, "frequency_cm-1": 9, "speed_km_per_s": 1.7, "lifetime_ps": 58, "percent_of_heat": 3.8}, {"branch": 1, "at": "q = (1/11, 1/11, 0)", "equivalent_wavevectors": 4, "frequency_cm-1": 9, "speed_km_per_s": 1.3, "lifetime_ps": 110, "percent_of_heat": 3.4}, {"branch": 1, "at": "q = (1/11, 1/11, 1/5)", "equivalent_wavevectors": 8, "frequency_cm-1": 12, "speed_km_per_s": 1.2, "lifetime_ps": 35, "percent_of_heat": 1.9}, {"branch": 2, "at": "q = (1/11, 1/11, 0)", "equivalent_wavevectors": 4, "frequency_cm-1": 13, "speed_km_per_s": 1.7, "lifetime_ps": 34, "percent_of_heat": 1.8}, {"branch": 2, "at": "q = (1/11, 0, 1/5)", "equivalent_wavevectors": 8, "frequency_cm-1": 13, "speed_km_per_s": 1.5, "lifetime_ps": 15, "percent_of_heat": 1.4}, {"branch": 2, "at": "q = (1/11, 1/11, 1/5)", "equivalent_wavevectors": 8, "frequency_cm-1": 13, "speed_km_per_s": 1.3, "lifetime_ps": 22, "percent_of_heat": 1.3}], "heat_capacity_weighted_anharmonic_linewidth_percent_of_frequency": 6.5, "cubic_forces_at_classical_thermal_displacements_percent_of_harmonic": 23, "four_phonon_percent_of_heat_carrying_phonons_scattering": 33, "tunnelling_percent_of_conductivity": 18}, "ground_state": {"method": "r²SCAN+rVV10", "program": "dft", "energy_above_hull_meV_per_atom": 21, "magnetic_order": "none"}, "notes_on_the_results": {"notes": ["The conductivity would be 56% higher without four-phonon scattering, and 1% lower in the relaxation-time approximation.", "Our own correction for the longest sound waves, which phono3py's mesh samples poorly, gives 10% of the conductivity.", "The grains' walls are taken to scatter every phonon. The conductivity in grains includes 0.10 W/(m K) of tunnelling, which was calculated again with the walls' scattering added to the modes' widths. The values by axis within one grain include tunnelling.", "Tunnelling isn't calculated again for the mean values without four-phonon scattering and with one isotope of each element, but is held at 0.10 W/(m K).", "By the fitted force constants, the lowest optical mode at Γ is 21 cm⁻¹, moving the atoms mostly perpendicular to c, with 41% of its kinetic energy on Au, 33% on Te and 22% on Ag; and the lowest mode of the waves that double the cell, at the zone-boundary point q = (0, 0, 1), is 19 cm⁻¹, moving the atoms mostly perpendicular to c, with 57% of its kinetic energy on Au, 28% on Te and 14% on Ag. Under 40 cm⁻¹ the fit can be off by tens of cm⁻¹, and can hide a weak instability. A mode can be low because its atoms are heavy, so these shares needn't show which atom is held most loosely.", "At 300 K its phonons are strongly damped. Heat then also shifts their frequencies, which is left out, and can change the value by a third or more.", "A separate calculation of its harmonic spectrum, by frozen waves, found no imaginary mode at its own wavevectors."]}, "run_times": {"this_property": ["Drawing of randomly displaced supercells: 1 s on 4 vCPUs (AMD EPYC).", "r²SCAN+rVV10 single point, 182 runs: from 13 s (32 atoms, 16 k-points) to 86 s (40 atoms, 60 k-points) on 16 vCPUs, summing to 78 min.", "phono3py and FourPhonon, phonon Boltzmann transport with three-phonon scattering and randomly sampled four-phonon processes, after a fit of force constants to given forces (8 atoms, 1,210 three-phonon q-points): 2.4 min on 16 vCPUs (AMD EPYC).", "Together these used 21 vCPU-hours."]}}